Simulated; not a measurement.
{"formula": "Pd2Ga", "space_group": "Pnma", "property": "relaxed structure and ground state", "method": {"name": "vdW-DF2", "program": "VASP 6.6.1", "in_general": "The crystal is relaxed with density functional theory in VASP, a plane-wave PAW code, using vdW-DF2, a nonlocal van der Waals functional, with spin. DFT starts from a learned potential's guess (PET-MAD or PET-OMat) where that lies near the starting structure, and from the starting structure too where the guess goes far. A few collinear magnetic orders are tried wherever a moment survives, and the relaxation keeps the starting symmetry unless such an order lowers it. All this is at 0 K, for perfectly ordered crystals, without zero-point energy, spin–orbit coupling or a Hubbard U. VASP gives the energies, forces and stresses, and our own optimiser moves the atoms and the cell, with the stress corrected for the finite cutoff."}, "structure": {"cell": {"a": 6.017, "b": 4.16, "c": 8.085}, "sites": [["Pd", "4c", 0.0387, 0.25, 0.1953], ["Pd", "4c", 0.1564, 0.25, 0.566], ["Ga", "4c", 0.2204, 0.25, 0.8867]], "relaxed_in": "vdW-DF2", "starting_structure": "a measured one from the Crystallography Open Database", "before_relaxation": {"space_group": "Pnma", "cell": {"a": 5.483, "b": 4.056, "c": 7.786}, "sites": [["Pd", "4c", 0.0429, 0.25, 0.2106], ["Pd", "4c", 0.1651, 0.25, 0.5666], ["Ga", "4c", 0.2016, 0.25, 0.8932]]}}, "values": {"volume_Å3_per_atom": 16.87, "density_g_per_cm3": 9.27, "formation_energy_eV_per_atom": -0.473, "band_gap_eV": 0.0, "magnetic_order": "none"}, "measured": ["Measured at 295 K: a = 5.483 Å, b = 4.056 Å and c = 7.786 Å (Kovnir et al., Zeitschrift für Kristallographie - New Crystal Structures 223, 7, 2008; COD 8102983). The relaxed volume is 16.9% larger. In the measured cell, the relaxed fractional coordinates put every atom within 0.13 Å of its measured place."], "notes_on_the_results": {"notes": ["Relaxed Pd₂Ga: space group Pnma, 12 atoms in the primitive cell, 16.87 Å³ per atom, 9.27 g/cm³", "Neighbours: Pd1 has 5 Ga (2 at 2.68, 1 at 2.72 and 2 at 2.97 Å) and 8 Pd at 2.96 to 3.14 Å. Pd2 has 4 Ga (1 at 2.62, 2 at 2.64 and 1 at 2.65 Å) and 8 Pd at 2.96 to 3.12 Å. Ga has 9 Pd at 2.62 to 2.97 Å. The shortest Ga–Ga distance is 3.73 Å.", "Formation energy: −0.473 eV per atom, from fcc Pd (space group Fm-3m, ferromagnetic in vdW-DF2, unlike the real metal) and α-Ga (space group Cmce).", "Magnetism: no moments. No lower state came from starting with parallel spins.", "Band gap (vdW-DF2): none, so it is a metal. The density of states at the Fermi level, averaged over about 0.1 eV, is 0.46 per eV per atom."]}, "run_times": {"this_calculation": ["VASP, vdW-DF2 single point, 4 runs (12 atoms): from 65 s (120 k-points, light settings) to 2.6 min (240 k-points) on 16 vCPUs (AMD EPYC), summing to 8.2 min.", "The learned potential PET-OMat, finite-difference Hessian to precondition DFT's relaxation (12 atoms): 8 s on 4 vCPUs (Intel Xeon).", "VASP, vdW-DF2 relaxation (12 atoms, 108 k-points, 6 steps): 8.2 min on 16 vCPUs (AMD EPYC).", "VASP, vdW-DF2 single point with band energies (12 atoms, 240 k-points, bands at 135 k-points): 5.8 min on 16 vCPUs (AMD EPYC).", "Together these used 5.9 vCPU-hours."]}}